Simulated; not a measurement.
{"material": "amorphous Hf₅₀Zr₂₉Y₂₁ oxide", "nominal_atomic_percent": {"Hf": 17.27, "O": 65.46, "Y": 7.25, "Zr": 10.02}, "how_its_cells_were_made": "The learned potential PET-MAD-S 1.6 cooled 6 melts of about 100 atoms (starting temperature 4300 to 4400 K) at 95 to 290 K/ps, with its pressure corrected to DFT's, to 45% of their starting temperature, and then to 300 K in a few ps. VASP, in r²SCAN+rVV10 without spin, then relaxed each glass's atoms and volume at 0 K. Springs kept the hot anions from pairing. So fast a quench leaves more disorder than a real glass has, and the composition may really crystallise or unmix.", "cell": "Number 2 of 6. One cell's values scatter about the glass's.", "atoms_in_the_cell": {"Hf": 17, "O": 63, "Y": 6, "Zr": 10}, "structure": {"method": "A learned potential's quench, last relaxed in r²SCAN+rVV10 by our DFT code.", "cubic_cell_side_angstrom": 10.632, "positions_angstrom": {"Hf": [[8.76, 3.2, 6.93], [8.99, 10.13, 10.51], [4.13, 7.72, 2.73], [6.74, 9.93, 2.9], [6.63, 7.63, 0.2], [9.24, 1.27, 3.22], [3.82, 0.85, 3.36], [3.55, 5.69, 5.03], [1.45, 9.42, 4.71], [6.86, 0.15, 8.1], [8.23, 7.67, 7.88], [0.5, 2.23, 9.04], [7.34, 6.58, 4.95], [0.02, 6.05, 4.94], [3.38, 3.19, 9.51], [9.31, 0.24, 5.97], [1.02, 8.1, 0.18]], "O": [[3.3, 5.77, 2.97], [8.06, 6.38, 0.94], [4.88, 9.55, 3.82], [10.08, 1.52, 7.48], [3.37, 0.56, 1.13], [2.89, 7.99, 1.02], [7.28, 4.36, 5.66], [7.52, 1.56, 6.7], [0.23, 9.67, 6.48], [0.38, 7.79, 4.01], [7.55, 8.25, 3.79], [7.3, 4.04, 8.16], [0.97, 7.0, 6.71], [10.28, 8.85, 9.29], [2.75, 9.4, 6.61], [5.08, 6.36, 1.09], [8.89, 5.97, 3.74], [2.31, 0.98, 5.04], [7.98, 1.0, 9.6], [5.71, 1.13, 2.53], [0.42, 1.95, 2.55], [1.81, 4.87, 5.39], [8.19, 9.61, 7.09], [1.78, 6.93, 9.2], [10.17, 4.56, 6.33], [2.99, 7.85, 4.49], [2.16, 10.19, 2.97], [4.74, 4.14, 5.48], [3.16, 2.85, 3.0], [7.79, 0.28, 4.34], [0.37, 4.6, 3.3], [9.75, 2.16, 5.1], [0.36, 6.55, 1.19], [5.37, 0.43, 9.66], [5.36, 6.82, 4.26], [2.23, 9.54, 9.64], [9.76, 4.18, 0.66], [1.7, 4.06, 8.67], [7.91, 8.94, 1.27], [0.01, 9.47, 1.28], [2.36, 1.58, 8.54], [1.63, 2.64, 0.26], [4.84, 8.06, 9.59], [9.58, 6.35, 8.82], [5.38, 8.98, 1.41], [10.57, 0.83, 10.35], [4.44, 4.97, 9.09], [4.89, 1.53, 4.98], [2.78, 4.91, 0.49], [4.16, 6.35, 6.82], [7.18, 3.81, 0.39], [6.61, 7.31, 6.69], [7.98, 2.78, 3.36], [5.96, 4.22, 3.02], [4.64, 2.83, 7.86], [5.27, 10.21, 7.09], [9.03, 6.95, 6.1], [4.59, 2.94, 0.44], [9.76, 3.75, 8.71], [8.23, 0.65, 1.59], [7.49, 9.04, 9.4], [7.04, 6.47, 9.16], [10.26, 10.36, 4.16]], "Y": [[4.74, 8.42, 5.99], [1.21, 2.88, 4.54], [9.38, 7.79, 2.48], [8.15, 4.55, 2.21], [6.49, 1.79, 0.5], [3.67, 1.02, 6.82]], "Zr": [[6.29, 2.86, 4.52], [1.32, 8.71, 7.85], [4.08, 9.79, 10.48], [0.5, 5.45, 7.96], [5.48, 4.64, 7.35], [4.28, 4.27, 1.94], [1.35, 0.74, 1.25], [8.29, 4.9, 9.79], [3.68, 6.49, 10.08], [0.89, 4.49, 1.4]]}}, "density": {"method": "The volume that VASP's r²SCAN+rVV10 gave after the learned potential's quench.", "known_error": "It was 4% from the measured density (root mean square) in 45 oxide glasses and dense films.", "g_per_cm3": 7.58}, "thermal_conductivity": {"method": "Calculated by the harmonic theory of Allen and Feldman, in r²SCAN+rVV10 without spin, by our plane-wave PAW DFT code. That relaxed the cell's atoms again at its volume, to 0.003 eV/Å, and found its force constants by perturbation theory, at 500 eV and Γ. They were interpolated to 4×4×4 wavevectors, with the long-ranged forces of the Born charges. A mode's diffusivity sums its couplings to the others by the heat flux, and we gave that sum's delta function a Gaussian's standard deviation of 1.1 meV, which is four spacings of the lower half of the modes. The modes have Bose–Einstein statistics, and the structure is frozen at every temperature. Anharmonicity, the long free paths of sound waves, any electrons' heat and a film's interfaces are left out.", "known_error": "It usually reads low, and it failed its check on films. For about 55 bulk oxide glasses at room temperature, it gave a median 0.8 of the measured value, and 0.65 to 1.1 for eight in ten. About a quarter of those were measured as diffusivities, which we multiplied by our own heat capacities. For 19 oxide and nitride films the median was 0.8 too, but that range was 0.5 to 1.6, and it predicted the changes between one laboratory's films no better than assuming none. In–Zn and In–Ga–Zn oxides read 0.45 to 0.75, and no oxide of Hf or Zr could be checked. Other temperatures are nearly unchecked, and the cold values can be much lower still, as Si₃N₄'s was at 100 K.", "at_300_k_w_per_m_k": 0.928, "along_x_y_and_z_at_300_k_w_per_m_k": [0.975, 0.894, 0.915], "by_temperature_w_per_m_k": {"100 K": 0.453, "150 K": 0.634, "200 K": 0.767, "250 K": 0.862, "300 K": 0.928, "400 K": 1.01, "500 K": 1.06, "600 K": 1.08}}, "dielectric_response": {"method": "Perturbation theory in r²SCAN+rVV10 by our DFT code, on a shifted 2×2×2 mesh, with the ions' part from the harmonic modes at Γ. One soft mode can dominate that part in a cell.", "known_error": "These weren't themselves checked against measurements. In 356 oxide cells both constants were a median 2% above those of a method in VASP, whose static constant erred by about 25% against measured oxides. That one was 1.6 to 1.8 times too high for five of nine films with much La or Zr, and only 0.4 to 0.6 of the four highest measured constants, those of Nb₂O₅, SrTa₂O₆, LaLuO₃ and a bismuth borate.", "electronic_dielectric_constant": 4.44, "static_dielectric_constant": 21.6, "mean_born_charges_e": {"Hf": 5.01, "O": -2.54, "Y": 3.95, "Zr": 5.1}}, "notes_on_the_results": {"remarks": ["1 of the 6 melts showed Bragg peaks at first, and ended amorphous only when cooled again, faster."]}, "run_times": ["r²SCAN+rVV10 relaxation, perturbation theory with a field and Allen–Feldman sums in our DFT code (96 atoms): 693 s on 16 vCPUs (AMD EPYC)."]}